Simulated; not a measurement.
{"formula": "Sr2AgAu4Si3", "space_group": "P-4m2", "property": "optical response and colour of a metal", "method": {"name": "r²SCAN", "program": "dft", "known_error": "In our tests on 21 metals, its reflectance near 633 nm missed the measured one by 4 percentage points in the median, but by 19 to 28 in copper, TiN and AuAl₂, and in an earlier test by 38 in VN."}, "notes": ["The spectrum is that of independent particles, without local fields or spin–orbit coupling. The free electrons' damping isn't calculated, but taken as 0.1 eV. The transitions between bands are smeared by 0.1 eV, and their lifetimes, which would smooth peaks and dips, are left out.", "A reflectance is a flat surface's at normal incidence, and the colour is that of its mirror reflection in daylight. They and ε are means over polarisations. The film is free-standing and has that mean ε, and the sunlight is AM1.5G. The sphere is far smaller than the wavelength, and a value for a range is a mean over photon energy.", "r²SCAN puts the filled d bands of Au too high, so any transitions from them begin too low, in a true metal by some tenths of an eV.", "The lowest plasmon is taken as the first energy at which ε₁ rises through zero with an ε₂ under 2, or under 5 if that zero is sharp. The strongest peak of energy loss can lie far higher. Over 8 eV ε₁ often grazes zero, so the plasmon can be many eV wide, and another zero could have counted. Its energy hasn't been tested against measurement."], "structure": {"cell": {"a": 4.457, "c": 10.41}, "sites": [["Sr", "2g", 0, 0.5, 0.251], ["Ag", "1a", 0, 0, 0], ["Au", "1c", 0.5, 0.5, 0.5], ["Au", "1d", 0, 0, 0.5], ["Au", "2g", 0, 0.5, 0.8581], ["Si", "1b", 0.5, 0.5, 0], ["Si", "2g", 0, 0.5, 0.6252]], "relaxed_in": "r²SCAN", "starting_structure": "a calculated one from the Alexandria database"}, "values": {"unscreened_plasma_energy_of_free_electrons_eV": 4.72, "least_unscreened_plasma_energy_over_polarisations_eV": 4.12, "polarisation_of_plasmon_and_onset": "across c", "lowest_plasmon_eV": 12.73, "interband_onset_eV": null, "reflectance_percent": {"450 nm": 59, "550 nm": 57, "633 nm": 57, "650 nm": 56}, "permittivity_at_633_nm": {"ε1": -3.6, "ε2": 17}, "interband_ε2": {"0.5 eV": 60, "0.75 eV": 28, "1 eV": 17, "1.25 eV": 15, "1.5 eV": 15, "2 eV": 15, "3 eV": 8.5, "5 eV": 5.7}, "plasmonic_quality_−ε1/ε2_at_633_nm": 0.22, "colour_CIELAB": {"L*": 80, "a*": -1, "b*": -1, "C*": 2}, "sunlight_absorbed_by_an_opaque_piece_percent": 40, "daylight_through_a_10_nm_film_percent": 28, "width_of_hyperbolic_range_eV": 0.0, "absorption_of_a_small_sphere_in_water_um2_per_um3": {"400 to 700 nm": 22, "700 to 1350 nm": 7.6}, "mean_interband_ε2_from_800_to_2500_nm": 23}, "ground_state": {"method": "r²SCAN", "program": "dft", "energy_above_hull_meV_per_atom": 50, "magnetic_order": "none"}, "notes_on_the_results": {"notes": ["The free electrons' plasma energy is 4.72 eV (5.0 across c and 4.1 along c). The plasmon is given for light polarised across c, where the crystal conducts best. That polarisation's ε₁ first rises through zero at 1.41 eV, but with an ε₂ of 13 that is too damped to count as a plasmon. The lowest zero that is sharp, or has little loss, is the plasmon at 12.73 eV.", "Up to 8 eV, the mean ε₂ of the transitions between bands has a local peak of 18 at 1.8 eV. For light polarised across c, the ε₂ of the transitions between bands is already over 1 at 0.3 eV, the lowest energy that is looked at, so no onset is given. A clear window, in which it stays under 1 just above the plasmon, is looked for only where the plasmon lies under 5 eV.", "At 633 nm, by axis, ε is 2.6 + 17i across c and −16 + 16i along c. Depending on the polarisation, it reflects 49% across c and 73% along c, a contrast of 25 points by the unrounded values.", "The absorption of a small sphere of it in water has no strong, clear peak between 0.5 and 5 eV, but rises to 64 μm² per μm³ by 5 eV. The sphere's plasmon needs ε₁ near −3.5 and a small ε₂.", "From 3.11 eV to 4.23 eV, ε₁ is negative for one polarisation and positive for another, and that is the widest of several such stretches. But to count as hyperbolic it has to be larger in size than ε₂ in both, and no such range is 0.05 eV wide. Within that stretch it comes nearest at 3.36 eV, where ε is −3.8 + 7.3i across c and 2.1 + 5.3i along c."]}, "run_times": {"this_property": ["r²SCAN single point with independent-particle optics (10 atoms, 294 k-points, 147-point k-mesh for the optics, 136 bands, k·p interpolation between the k-points): 85 s on 4 vCPUs (AMD EPYC)."]}}